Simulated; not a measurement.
{"formula": "HgTe", "space_group": "F-43m", "property": "dilute substitutional solute", "of": {"solute": "Nb"}, "method": {"name": "r²SCAN+rVV10 supercell, relaxed in a fixed cell and corrected for its strain", "program": "dft", "known_error": "In pure non-magnetic metals, plain r²SCAN missed 22 measured heats of solution by 0.13 eV on average and up to 0.5, 32 changes of volume by 0.6 Å³ and up to 3.8, with transition metals' the worst, and 18 bindings with a vacancy by 0.07 eV and up to 0.2, and all three heats at saturation were 0.3 to 0.7 eV too high; no compound was checked."}, "notes": ["One atom of Nb took the place of one of Hg or Te in a supercell of 54 atoms that repeats every 13.8 Å, and the atoms were relaxed in the fixed cell. Each of two unlike sites was calculated.", "No site between the atoms was calculated. Each relaxation kept its starting symmetry, so a lower form with less would have been missed. Zero-point motion and the entropy of vibrations are left out.", "The values leave out spin–orbit coupling."], "caution": "Some of these results are doubtful; see the notes after them.", "values": {"heat_of_solution_from_its_element_eV": null, "heat_of_solution_at_saturation_eV": null, "change_of_volume_Å3_per_solute_atom": null}, "structure": {"cell": {"a": 6.526}, "sites": [["Hg", "4a", 0, 0, 0], ["Te", "4c", 0.25, 0.25, 0.25]], "relaxed_in": "r²SCAN+rVV10", "starting_structure": "a measured one from the Crystallography Open Database"}, "ground_state": {"method": "r²SCAN+rVV10", "program": "dft", "energy_above_hull_meV_per_atom": 0, "magnetic_order": "none"}, "notes_on_the_results": {"notes": ["With the Nb on Hg, a check fails. The electrons or holes that it frees crowd the bands of so small a supercell, which can make its energy far too high. So the numbers below are only as calculated, and none counts as a value.", "Its heat of solution on Hg is 0.78 eV, counted from bcc Nb (space group Im-3m). That is for the growth of the host that favours the solute most, with a chemical potential, counted from the element at 0 K, of −0.32 eV for Hg, in equilibrium with elemental Te. It would be 5.19 eV on Te, in the growth that favours each. At saturation the heat on Hg is 2.09 eV, with chemical potentials, counted from the elements at 0 K, of −1.00 eV for Nb and 0.00 eV for Hg, in equilibrium with elemental Hg and solid NbTe₂ from the Materials Project. The higher that is, the less dissolves.", "Relaxing moves the nearest atoms: 4 Te by 0.09 Å inwards on average. By the cell's stress and the host's bulk modulus, each atom of Nb would swell the crystal by 5.2 Å³, or 15% of a mean atom's volume. The Nb has a moment of 1.35 μB. A real solute's may fluctuate or be screened, which this calculation can't show, and its size and heat depend on it.", "Only the neutral solute was calculated. The host's bands only touch or overlap slightly, so the real crystal may have a gap, and a charged solute may then cost less.", "The remaining notes are on the crystal's structure and ground state.", "The ground state's bands, in r²SCAN+rVV10, touch or overlap only slightly, and that functional can close a real gap."]}, "run_times": {"this_property": ["Choice of a supercell: 4 s on 16 vCPUs (AMD EPYC).", "r²SCAN+rVV10 single point, 3 runs (2 atoms, 15×15×15 k-mesh): 7 to 9 s each on 4 vCPUs (AMD EPYC), summing to 23 s.", "r²SCAN+rVV10 single point, 4 runs (54 atoms, spin-polarised): from 39 s (2×2×2 k-mesh) to 3.2 min (5×5×5 k-mesh) on 16 vCPUs (AMD EPYC), summing to 7.7 min.", "r²SCAN+rVV10 relaxation in a fixed cell, 6 runs (54 atoms, 2×2×2 k-mesh): from 21 s (3 steps) to 57 s (spin-polarised, 4 steps) on 16 vCPUs (AMD EPYC), summing to 3.9 min.", "Together these used 3.1 vCPU-hours.", "Its runs, timed or not, include those on the perfect crystal, but not any shared ones behind its elements' energies and its competing phases."]}}